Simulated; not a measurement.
{"formula": "Ba2U2O7", "space_group": "Imma", "property": "relaxed structure and formation energy", "method": {"name": "r²SCAN+U (U = 1 eV on uranium)", "program": "dft", "known_error": "On oxides and halides of Ce and uranium in our tests, it missed measured formation enthalpies by 0.04 eV per atom on average."}, "notes": ["A learned potential took the relaxation's first steps, and DFT finished it. No distortion of lower symmetry was looked for, except any that an order of spins or orbitals brings, so the crystal may be unstable against one.", "The values with spin–orbit coupling rest on a further run, with no atom moved and the spins started along c. All the others leave it out.", "The hull is built from a list of measured and predicted phases of these elements, in the same method. Most of those were relaxed by a learned potential and then loosely by DFT, which in a few left the potential's cell as it was.", "The energies of the metals with a U, and of O₂, F₂ and Cl₂, each have a shift that is fitted to measured formation enthalpies.", "A label such as Ba1 counts that element's sites, in the structure's order.", "The formation energy is relative to bcc Ba, uranium's fitted energy and O₂'s fitted energy.", "Our list of phases has no other structure of this formula, so none was compared.", "The moments on uranium are the spins alone, without the orbital moment, which opposes the spin and is usually as large or larger. The real moments on uranium, and their order, may be quite different, or they may vanish.", "Uranium has no stable isotope, so this crystal is radioactive.", "The formation energy isn't corrected for spin–orbit coupling.", "In our tests on UO₂, CeO₂ and CeF₃, the gap in r²SCAN+U was about 1 to 3 eV too narrow (against the measured gaps in Chen and Kaltsoyannis, J. Phys. Chem. C 126, 11426, 2022; Lukens et al., Chemical Science, 2023; and Itoh et al., Journal of Luminescence, 2009).", "With spin–orbit coupling a gap in r²SCAN+U is usually too narrow, so it needn't be nearer the real one than the gap without.", "r²SCAN+U can choose the wrong magnetic order, or give one to a crystal that really has none."], "caution": "Some of these results are doubtful; see the notes after them.", "structure": {"cell": {"a": 8.188, "b": 11.339, "c": 8.224}, "sites": [["Ba", "4a", 0, 0, 0], ["Ba", "4c", 0.25, 0.25, 0.25], ["U", "4b", 0, 0, 0.5], ["U", "4d", 0.25, 0.25, 0.75], ["O", "4e", 0, 0.25, 0.8391], ["O", "8h", 0, 0.0933, 0.2844], ["O", "16j", 0.2046, 0.119, 0.567]], "relaxed_in": "r²SCAN+U (U = 1 eV on uranium)", "before_relaxation": {"source": "a calculated one from the Materials Project", "space_group": "Imma", "cell": {"a": 8.189, "b": 11.346, "c": 8.246}, "sites": [["Ba", "4a", 0, 0, 0], ["Ba", "4c", 0.25, 0.25, 0.25], ["U", "4b", 0, 0, 0.5], ["U", "4d", 0.25, 0.25, 0.75], ["O", "4e", 0, 0.25, 0.8391], ["O", "8h", 0, 0.0932, 0.286], ["O", "16j", 0.2036, 0.1191, 0.5684]]}}, "values": {"formation_energy_eV_per_atom": -3.538, "energy_above_hull_meV_per_atom": 0, "band_gap_eV": 2.18, "gap_is_direct": false, "least_direct_gap_eV": 2.29, "density_g_per_cm3": 7.5, "volume_Å3_per_atom": 17.35, "magnetic_order": "ferrimagnetic", "kind_of_order_is_decided_in_this_method": false, "net_moment_μB_per_formula_unit": 0.0, "band_gap_with_spin_orbit_eV": 1.9, "dimensions_of_bonding": 3, "is_polar": false, "nearest_neighbours_Å": {"U–O": 2.06, "Ba–O": 2.57}, "neighbours": {"Ba1": "8 O (2 at 2.57, 4 at 2.82 and 2 at 3.13 Å) [BaO₈ hexagonal bipyramid]", "Ba2": "8 O (4 at 2.73 and 4 at 3.02 Å)", "U1 and U2": "6 O at 2.06 to 2.22 Å [UO₆ octahedron, angles 82 to 98°]", "O1 and O3": "2 U at 2.15 to 2.22 Å (136 to 141° apart) and 2 Ba at 2.82 to 3.13 Å", "O2": "1 U at 2.06 Å and 3 Ba (1 at 2.57 and 2 at 2.73 Å)"}, "lowest_mixture_of_other_formulas": [{"formula": "Ba2UO5", "space_group": "C2/c", "share_of_atoms": 0.727, "formation_energy_eV_per_atom": -3.363, "structure_is_from": "Alexandria"}, {"formula": "UO2", "space_group": "Cmce", "share_of_atoms": 0.273, "formation_energy_eV_per_atom": -3.696, "structure_is_from": "our own calculations"}], "energy_above_that_mixture_meV_per_atom": -84}, "measured": ["The measured magnetic order is antiferromagnetic, with canted moments, by magnetic susceptibility, at low temperature (Nakamura et al., Journal of Solid State Chemistry, 2011).", "The measured Néel temperature is 19 K, by magnetic susceptibility (Nakamura et al., Journal of Solid State Chemistry, 2011).", "A real order can be non-collinear, or repeat over a longer distance than any of the few arrangements that are calculated.", "Measured on Ba2U2O7 (phase not stated): formation enthalpy -3740 kJ/mol (298.15 K, solution calorimetry).", "Measured on Ba2U2O7 (phase not stated): formation enthalpy -3.5239 eV/atom (298.15 K, solution calorimetry)."], "notes_on_the_results": {"notes": ["Through its 8 O, Ba1 shares edges with 4 Ba and 6 U, and corners with 2 Ba and 2 U. Through its 8 O, Ba2 shares edges with 6 Ba and 6 U. Through its 6 O, U1 shares edges with 6 Ba, and corners with 2 Ba and 4 U (U–O–U 136°). Through its 6 O, U2 shares edges with 6 Ba, and corners with 6 U (U–O–U 136 to 141°).", "The relaxed crystal is itself among the listed phases, one from the Materials Project, and the Materials Project or the COD lists a sample in its space group.", "The magnetic order is undecided, since the lowest states are too close to rank with confidence. Its opposed U moments are equal, as in an antiferromagnet, and it counts as ferrimagnetic only because no symmetry relates their sites.", "Occupations of the f shells' natural orbitals, out of 1 for each spin, with U = 1 eV on uranium: U1, majority 0.99, 0.30, 0.20, 0.18, 0.09 × 2, 0.06 and minority 0.23, 0.15, 0.14, 0.08 × 2, 0.06, 0.00; U2, majority 1.00, 0.24, 0.23, 0.21, 0.08 × 2, 0.07 and minority 0.18 × 2, 0.16, 0.08 × 2, 0.07, 0.00. These 5f orbitals are found without spin–orbit coupling, which would mix them, so the real states are combinations of them.", "The electrons with a U may settle in several states, and this is the lowest that a search found in this cell.", "The band gap runs from the top of the valence bands at the zone-boundary point k = (0, 1, 0) in the spin of the positive moments to the bottom of the conduction bands at Γ in the other. The least direct gap within one spin lies at Γ. Here k is in the reciprocal axes of the conventional cell."]}, "run_times": {"relaxation_and_ground_state": ["The learned potential PET-OMat, first guess at the structure, which DFT may not use (22 atoms): 11 s on 4 vCPUs (Intel Xeon).", "r²SCAN+U single point, 10 runs (22 atoms): from 22 s (3×3×3 k-mesh, light settings) to 66 s (3×3×3 k-mesh, spin-polarised) on 4 vCPUs (AMD EPYC), summing to 7.4 min.", "r²SCAN+U single point, 10 runs (spin-polarised): from 24 s (22 atoms, 3×3×3 k-mesh, light settings) to 3.5 min (22 atoms, 5×5×5 k-mesh) on 16 vCPUs (AMD EPYC), summing to 11 min.", "r²SCAN+U search for the lowest filling of the orbitals, 2 runs (22 atoms, 2×2×2 k-mesh, spin-polarised, light settings): 27 s to 3.2 min each on 4 vCPUs (AMD EPYC).", "r²SCAN+U relaxation (22 atoms, 3×3×3 k-mesh, spin-polarised, 6 steps): 83 s on 16 vCPUs (AMD EPYC).", "r²SCAN+U single point with band energies, 3 runs (22 atoms, spin-polarised): from 24 s (16 k-points, bands at 14 k-points) to 75 s (5×5×5 k-mesh, bands at 55 k-points) on 16 vCPUs (AMD EPYC), summing to 2.7 min.", "r²SCAN+U+SOC single point with band energies, 2 runs (22 atoms, 16 k-points): 2.3 min (bands at 14 k-points) and 11 min (with a search for the band edges over many further k-points) on 16 vCPUs (AMD EPYC).", "Together these used 8.1 vCPU-hours."]}}